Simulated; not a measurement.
{"formula": "La8InBi5", "space_group": "I-4", "property": "orbital make-up of the electronic states", "method": {"name": "r²SCAN+rVV10, with Löwdin's projections of the states", "program": "our DFT code", "known_error": "In our tests on 61 crystals, our DFT code and VASP agreed within 0.05 eV on a centre and 1 point on a share nine times in ten, but another choice of orbitals often changes a share by 10 to 60% of itself, and typically moves a centre by 0.1 eV, or by 0.3 for an early metal's d and 0.7 for a metal's p."}, "notes": ["Our DFT code projects the states on free atoms' orbitals, made orthogonal by Löwdin's method, and our own script averages over energy, so counts and shares are approximate.", "A shell's centre is the mean energy of the middle 80% of its filled states, over all its element's atoms, and its marks are the means around their 10% and 90% points. Its count includes its share of the bonds, so a formally empty shell has one too.", "Energies are from the Fermi level, and states are counted down to −12 eV, or −17 for La 5d, In 5s, In 5p, Bi 6s and Bi 6p. A shell may have gaps between its marks, so its centre is a mean and needn't be a level. Weight in a distant band can pull a mark far out, and the centre too.", "Densities of states are of both spins, and are converged to about 5%, except beside narrow peaks and in dips. Those at the Fermi level are averaged over about 0.1 eV, so beside a steep edge they take in its tail.", "The rest of the states lies in shells that aren't named, such as most elements' outer s, or in no orbital, as between the atoms. Most metals' empty p shells aren't projected on, so their neighbours' counts and shares take in part of that weight.", "The d shell of La is wide enough to take in part of the neighbours' states, so its weight in the filled states and at the Fermi level can be too high.", "The f shell of La is empty in the free atom, so its count is mixed in from other states, and its weight in the filled states and at the Fermi level depends much on the projection.", "These states are calculated without spin–orbit coupling, which would split Bi 6p and In 5p."], "caution": "The crystal's structure or ground state is in some doubt; see the notes after the results.", "structure": {"cell": {"a": 9.833, "c": 9.887}, "sites": [["La", "8g", 0.0698, 0.3168, 0.9462], ["La", "8g", 0.0706, 0.1779, 0.3015], ["In", "2a", 0, 0, 0], ["Bi", "2c", 0, 0.5, 0.25], ["Bi", "8g", 0.1236, 0.25, 0.6238]], "relaxed_in": "r²SCAN+rVV10", "starting_structure": "a calculated one from the Alexandria database"}, "values": {"filled_shells": {"La 5d": {"electrons_per_atom": 2.1, "centre_eV": -1.9, "lower_mark_eV": null, "upper_mark_eV": -0.2}, "La 4f": {"electrons_per_atom": 0.1, "centre_eV": -1.5, "lower_mark_eV": -3.7, "upper_mark_eV": -0.2}, "In 5s": {"electrons_per_atom": 1.2, "centre_eV": -5.24, "lower_mark_eV": -5.4, "upper_mark_eV": -4.0}, "In 5p": {"electrons_per_atom": 2.3, "centre_eV": -0.98, "lower_mark_eV": -2.5, "upper_mark_eV": -0.5}, "Bi 6s": {"electrons_per_atom": 1.6, "centre_eV": -10.91, "lower_mark_eV": -11.1, "upper_mark_eV": -10.8}, "Bi 6p": {"electrons_per_atom": 3.6, "centre_eV": -2.49, "lower_mark_eV": -3.5, "upper_mark_eV": -1.6}}, "states_at_the_fermi_level_per_eV_per_atom": 0.79, "mean_states_per_eV_per_atom_in_ranges_from_the_fermi_level": {"−1.5 to 0 eV": 0.48, "−0.3 to 0 eV": 0.61, "0 to 0.3 eV": 0.99, "0 to 1.5 eV": 1.46}, "shares_at_the_fermi_level_percent": {"La 5d": 78, "La 4f": 7, "Bi 6p": 6, "In 5p": 3, "the rest": 6}, "states_at_the_fermi_level_per_eV_per_atom_of_its_element": {"La 5d": 1.07, "La 4f": 0.1, "In 5s": 0.009, "In 5p": 0.3, "Bi 6s": 0.009, "Bi 6p": 0.13}}, "ground_state": {"method": "r²SCAN+rVV10", "program": "our DFT code", "energy_above_hull_meV_per_atom": 20, "magnetic_order": "ferromagnetic"}, "notes_on_the_results": {"notes": ["Part of La 5d lies far down, among the s bands, which pull its lower mark down to −5.9 eV, so that isn't given as a value.", "Within 1.5 eV of the Fermi level the density of states, per eV and atom and averaged over about 0.1 eV, is highest (4.90) at the upper end of that range. Within 1.5 eV of the Fermi level it is lowest (0.035) at −1.35 eV.", "The remaining notes are on the crystal's structure and ground state.", "DFT often gives a metal weak moments that the real one lacks, so this one's may not be real."]}, "run_times": {"this_property": ["Our DFT code, r²SCAN+rVV10 single point with density of states (14 atoms, 5×5×5 k-mesh, 10×10×10 k-mesh for the density of states, spin-polarised): 5.9 min on 16 vCPUs (AMD EPYC)."]}}